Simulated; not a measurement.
{"formula": "HfSb2", "space_group": "Pnnm", "property": "relaxed structure and formation energy", "method": {"name": "r²SCAN", "program": "dft", "known_error": "On compounds other than oxides and halides in our tests, it missed measured formation enthalpies by 0.06 eV per atom and volumes by 1.6% on average. Its competing phases and elements may have used one too. Put on one zero, their energies agreed within 0.13 meV per atom in nine of ten, but about one magnetic run in fifty ended in another state."}, "notes": ["A learned potential took the relaxation's first steps, and DFT finished it. No distortion of lower symmetry was looked for, except any that an order of spins or orbitals brings, so the crystal may be unstable against one.", "The values with spin–orbit coupling rest on a further run, with no atom moved. All the others leave it out.", "The hull is built from a list of measured and predicted phases of these elements, in the same method. Most of those were relaxed by a learned potential and then loosely by DFT, which in a few left the potential's cell as it was.", "In our tests the cohesive energies of 22 transition metals missed by 0.4 eV per atom on average, and a compound carries its elements' errors in proportion.", "The states at the Fermi level are averaged over about 0.1 eV.", "A label such as Hf1 counts that element's sites, in the structure's order.", "The formation energy is relative to hcp Hf and rhombohedral Sb."], "values": {"formation_energy_eV_per_atom": -0.47, "energy_above_hull_meV_per_atom": 0, "cohesive_energy_eV_per_atom": 4.29, "band_gap_eV": 0.0, "states_at_fermi_level_per_eV_per_atom": 0.16, "unenhanced_sommerfeld_coefficient_mJ_per_K2_per_mol_of_atoms": 0.39, "density_g_per_cm3": 9.61, "volume_Å3_per_atom": 24.3, "magnetic_order": "none", "formation_energy_with_spin_orbit_eV_per_atom": -0.47, "band_gap_with_spin_orbit_eV": 0.0, "states_at_fermi_level_with_spin_orbit_per_eV_per_atom": 0.16, "dimensions_of_bonding": 3, "is_polar": false, "nearest_neighbours_Å": {"Sb–Sb": 2.92, "Hf–Sb": 2.95}, "neighbours": {"Hf1": "9 Sb (8 at 2.95 to 3.03 and 1 at 3.46 Å)", "Hf2": "8 Sb at 2.99 to 3.05 Å and 1 Hf at 3.33 Å", "Sb1": "3 Sb (1 at 2.92 and 2 at 3.08 Å) and 3 Hf (2 at 2.99 and 1 at 3.03 Å)", "Sb2": "4 Hf (2 at 2.96, 1 at 2.99 and 1 at 3.05 Å) and 4 Sb (2 at 3.08 and 2 at 3.12 Å)", "Sb3": "4 Hf (2 at 2.99, 1 at 3.00 and 1 at 3.46 Å) and 2 Sb at 3.12 Å", "Sb4": "6 Hf (2 at 2.95, 2 at 2.99 and 2 at 3.03 Å) and 1 Sb at 3.15 Å"}, "lowest_mixture_of_other_formulas": [{"formula": "Hf5Sb9", "space_group": "P4/n", "share_of_atoms": 0.933, "formation_energy_eV_per_atom": -0.498, "structure_is_from": "the Materials Project"}, {"formula": "Sb", "share_of_atoms": 0.067}], "energy_above_that_mixture_meV_per_atom": -5}, "measured": ["Measured at an unlisted temperature: a = 9.978 Å, b = 14.989 Å and c = 3.851 Å (Acta Chemica Scandinavica 26, 1633, 1972; COD 1540270). The relaxed volume is 1.2% larger. In the measured cell, the relaxed fractional coordinates put every atom within 0.08 Å of its measured place.", "Measured: volume 24.00 Å³/atom (diffraction)."], "structure": {"cell": {"a": 9.947, "b": 15.057, "c": 3.893}, "sites": [["Hf", "4g", 0.021, 0.2516, 0], ["Hf", "4g", 0.1672, 0.9934, 0], ["Sb", "4g", 0.1182, 0.4424, 0], ["Sb", "4g", 0.2687, 0.8025, 0], ["Sb", "4g", 0.3387, 0.1572, 0], ["Sb", "4g", 0.487, 0.6041, 0]], "relaxed_in": "r²SCAN", "before_relaxation": {"source": "a measured one from the Crystallography Open Database", "space_group": "Pnnm", "cell": {"a": 9.978, "b": 14.989, "c": 3.851}, "sites": [["Hf", "4g", 0.0281, 0.2492, 0], ["Hf", "4g", 0.1701, 0.9924, 0], ["Sb", "4g", 0.1146, 0.4416, 0], ["Sb", "4g", 0.2647, 0.8011, 0], ["Sb", "4g", 0.3395, 0.1578, 0], ["Sb", "4g", 0.4873, 0.6032, 0]]}}, "notes_on_the_results": {"notes": ["Another structure of this formula, one built by analogy with a form of TiSb₂, in space group I4/mcm, lies 12 meV per atom above the crystal.", "The relaxed crystal is itself among the listed phases, one from the Materials Project, and the Materials Project or the COD lists a sample in its space group.", "No lower state came from starting with parallel spins."]}, "run_times": {"relaxation_and_ground_state": ["r²SCAN single point, 2 runs (24 atoms): 33 s (60 k-points, light settings) and 65 s (20 k-points, spin-polarised) on 4 vCPUs (AMD EPYC).", "r²SCAN single point, 3 runs (24 atoms): from 25 s (60 k-points, spin-polarised, light settings) to 30 s (168 k-points) on 16 vCPUs (AMD EPYC), summing to 82 s.", "r²SCAN relaxation (24 atoms, 72 k-points, 5 steps): 36 s on 16 vCPUs (AMD EPYC).", "r²SCAN single point with band energies (24 atoms, 84 k-points, bands at 108 k-points): 37 s on 16 vCPUs (AMD EPYC).", "r²SCAN single point with density of states (24 atoms, 32 k-points, 256-point k-mesh for the density of states): 27 s on 16 vCPUs (AMD EPYC).", "r²SCAN+SOC single point with density of states (24 atoms, 32 k-points, 256-point k-mesh for the density of states): 2.4 min on 16 vCPUs (AMD EPYC).", "Together these used 93 vCPU-minutes."]}}